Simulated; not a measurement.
{"formula": "SrAg3Au2", "space_group": "P6/mmm", "property": "optical response and colour of a metal", "method": {"name": "r²SCAN", "program": "dft", "known_error": "In our tests on 21 metals, its reflectance near 633 nm missed the measured one by 4 percentage points in the median, but by 19 to 28 in copper, TiN and AuAl₂, and in an earlier test by 38 in VN."}, "notes": ["The spectrum is that of independent particles, without local fields or spin–orbit coupling. The free electrons' damping isn't calculated, but taken as 0.1 eV. The transitions between bands are smeared by 0.1 eV, and their lifetimes, which would smooth peaks and dips, are left out.", "A reflectance is a flat surface's at normal incidence, and the colour is that of its mirror reflection in daylight. They and ε are means over polarisations. The film is free-standing and has that mean ε, and the sunlight is AM1.5G. The sphere is far smaller than the wavelength, and a value for a range is a mean over photon energy.", "r²SCAN puts the filled d bands of Ag and Au too high, so any transitions from them begin too low, in a true metal by some tenths of an eV.", "The lowest plasmon is taken as the first energy at which ε₁ rises through zero with an ε₂ under 2, or under 5 if that zero is sharp. The strongest peak of energy loss can lie far higher."], "structure": {"cell": {"a": 5.669, "c": 4.627}, "sites": [["Sr", "1a", 0, 0, 0], ["Ag", "3g", 0.5, 0, 0.5], ["Au", "2c", "1/3", "2/3", 0]], "relaxed_in": "r²SCAN", "starting_structure": "a calculated one from the Open Quantum Materials Database"}, "values": {"unscreened_plasma_energy_of_free_electrons_eV": 6.7, "least_unscreened_plasma_energy_over_polarisations_eV": 5.45, "polarisation_of_plasmon_and_onset": "along c", "lowest_plasmon_eV": 3.2, "interband_onset_eV": null, "width_of_clear_window_above_plasmon_eV": 0.0, "reflectance_percent": {"450 nm": 64, "550 nm": 76, "633 nm": 72, "650 nm": 71}, "permittivity_at_633_nm": {"ε1": -10, "ε2": 12}, "interband_ε2": {"0.5 eV": 16, "0.75 eV": 10, "1 eV": 9.2, "1.25 eV": 8.9, "1.5 eV": 9.9, "2 eV": 11, "3 eV": 2.9, "5 eV": 4.3}, "plasmonic_quality_−ε1/ε2_at_633_nm": 0.84, "colour_CIELAB": {"L*": 89, "a*": -5, "b*": 9, "C*": 10}, "sunlight_absorbed_by_an_opaque_piece_percent": 28, "daylight_through_a_10_nm_film_percent": 41, "width_of_hyperbolic_range_eV": 0.0, "absorption_of_a_small_sphere_in_water_um2_per_um3": {"400 to 700 nm": 42, "700 to 1350 nm": 5.8}, "mean_interband_ε2_from_800_to_2500_nm": 10}, "ground_state": {"method": "r²SCAN", "program": "dft", "energy_above_hull_meV_per_atom": 34, "magnetic_order": "none"}, "notes_on_the_results": {"notes": ["The free electrons' plasma energy is 6.70 eV (5.5 across c and 8.7 along c). The plasmon is given for light polarised along c, where the crystal conducts best. With the transitions between bands, the lowest plasmon lies at 3.20 eV, where that polarisation's ε₁ rises through zero and ε₂, with the free electrons' part, is 2.5. With such a loss a zero counts only if its width is under a fifth of its energy, and this one's width is 0.45 eV. By axis, the lowest plasmons are: none under 8 eV (a zero at 3.29 eV is too damped) across c and 3.20 eV along c.", "Up to 8 eV, the mean ε₂ of the transitions between bands has local peaks of 12 at 1.8 eV and 5.5 at 4.2 eV. For light polarised along c, the ε₂ of the transitions between bands is already over 1 at 0.3 eV, the lowest energy that is looked at, so no onset is given. But it falls under 1 higher up. Counting only energies below 5 eV, it stays there longest from 1.92 eV, and that stretch ends at 3.01 eV. It is over 1 at the plasmon, so no clear window, in which it would stay under 1, opens there.", "At 633 nm, by axis, ε is −7.2 + 18i across c and −17 + 1.9i along c. Depending on the polarisation, it reflects 61% across c and 95% along c, a contrast of 34 points.", "Between 0.5 and 5 eV, a small sphere of it in water absorbs with its most prominent peak at 2.91 eV, where its cross-section for each volume is 139 μm² per μm³ and ε is −3.6 + 1.1i for the polarisation that absorbs most. The sphere's plasmon needs ε₁ near −3.5 and a small ε₂.", "From 3.41 eV to 4.36 eV, ε₁ is negative for one polarisation and positive for another, and that is the widest of several such stretches. But to count as hyperbolic it has to be larger in size than ε₂ in both, and no such range is 0.05 eV wide. Within that stretch it comes nearest at 3.96 eV, where ε is 1.9 + 5.4i across c and −2.0 + 2.9i along c."]}, "run_times": {"this_property": ["r²SCAN single point with independent-particle optics (6 atoms, 640 k-points, 97 bands, k·p interpolation between the k-points): 29 s on 4 vCPUs (AMD EPYC)."]}}